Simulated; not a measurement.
{"formula": "TlPuSn2Cl8", "space_group": "P-1", "property": "Mössbauer parameters", "of": {"nucleus": "119Sn"}, "method": {"name": "r²SCAN", "program": "dft", "known_error": "In our tests its isomer shifts missed 27 measured ones by 0.12 mm/s on average, and its splittings were typically a quarter off, and too large for tin(II)."}, "notes": ["The parameters are for atoms at rest. Velocities are for the γ ray of 23.87 keV. They are calculated without the U, on the structure and in the magnetic order that r²SCAN+U gave. The splitting has the sign of eQVzz, for the excited level's tabulated quadrupole moment Q of −132 mb (Stone, IAEA, INDC(NDS)-0833, 2021).", "The hyperfine field rests on the calculated magnetic order, leaves out its orbital and dipolar parts, and isn't given as a value. At Sb in Pd₂MnSb it was 15% too large (Phys. Rev. C 13, OSTI 7362589).", "The isomer shift is against CaSnO₃ or SnO₂, from the density at the nucleus by a straight line that is fitted to the measured shifts of 27 sites. How well it ranks similar crystals hasn't been tested.", "Spin–orbit coupling is left out, which can move the gradients at and beside Tl, Pu and Sn. In our tests it moved some heavy elements' by next to nothing, and Bi's in Bi₂Se₃ by over half.", "The gradients are those of the magnetic state, whose order, uneven filling of the orbitals or slight distortion can give a site a gradient or an asymmetry that the structure's symmetry forbids.", "The remaining notes are on the crystal's structure and ground state.", "With spin–orbit coupling a gap in r²SCAN+U is usually too narrow, so it needn't be nearer the real one than the gap without.", "r²SCAN+U can choose the wrong magnetic order, or give one to a crystal that really has none."], "caution": "The crystal's structure or ground state is in some doubt; see the notes after the results.", "structure": {"cell": {"a": 6.207, "b": 6.812, "c": 9.25, "alpha": 85.74, "beta": 87.62, "gamma": 89.23}, "sites": [["Tl", "1a", 0, 0, 0], ["Pu", "1b", 0, 0, 0.5], ["Sn", "2i", 0.5129, 0.4961, 0.2475], ["Cl", "2i", 0.2208, 0.8234, 0.2852], ["Cl", "2i", 0.2554, 0.3352, 0.4598], ["Cl", "2i", 0.2662, 0.8695, 0.7164], ["Cl", "2i", 0.2645, 0.3745, 0.0662]], "relaxed_in": "r²SCAN+U (U = 1 eV on Pu)", "starting_structure": "a calculated one from the Alexandria database"}, "values": {"sites": {"Sn": {"isomer_shift_mm_per_s": 3.94, "quadrupole_splitting_mm_per_s": 1.27, "Vzz_1e21_V_per_m2": -15.2, "asymmetry": 0.27, "Vzz_axis": "at 19° to its shortest bond (to Cl)", "contact_hyperfine_field_T": null}}}, "ground_state": {"method": "r²SCAN+U", "program": "dft", "energy_above_hull_meV_per_atom": 45, "magnetic_order": "ferromagnetic", "kind_of_order_is_decided_in_this_method": false}, "notes_on_the_results": {"notes": ["At Sn the calculation gives a contact hyperfine field of −2.8 T, counted as positive along the crystal's net spin moment.", "By Löwdin's projections, Sn's valence shell holds 1.89 s and 1.34 p electrons, of which the p orbital along the axis of Vzz holds 0.52 electrons, and the two across it 0.41 each on average. These counts move charge from anions to cations, so they compare only between sites with like neighbours, and to about 0.03 electron. In our tests an imbalance of under 0.2 electron followed the gradient poorly. In a few test crystals an s electron was worth about +3.6 mm/s of shift, and a p electron −0.4.", "The remaining notes are on the crystal's structure and ground state.", "The ground state's moments on plutonium are the spins alone, without the orbital moments that spin–orbit coupling brings. The real moments on plutonium, and their order, may be quite different, or they may vanish.", "The magnetic order is undecided, since the lowest states are too close to rank with confidence.", "The electrons with a U may settle in several states, and this is the lowest that a search found in this cell."]}, "run_times": {"this_property": ["r²SCAN single point (12 atoms, 24 k-points, spin-polarised): 1.9 min on 4 vCPUs (Intel Xeon).", "r²SCAN single point, 2 runs (12 atoms, 96 k-points, spin-polarised): 57 to 63 s each on 16 vCPUs (Intel Xeon).", "r²SCAN single point with electric field gradients (12 atoms, 96 k-points, spin-polarised): 68 s on 16 vCPUs (Intel Xeon).", "Together these used 58 vCPU-minutes."]}}